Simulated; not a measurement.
{"formula": "Ba5HfN4F2", "space_group": "Amm2", "property": "electronic permittivity and Born charges", "method": {"name": "HSE06 perturbation theory, with the ions held, on the structure from r²SCAN", "program": "dft", "known_error": "In our tests of HSE06 on 19 crystals without moments, the electronic permittivity was typically 2% from the measured one, and at worst 35% too low."}, "notes": ["The indices and the reflectance, at normal incidence, hold well below the gap and above the vibrations, and the polarisability is by Clausius and Mossotti's relation. A single permittivity is a mean over directions, and the single index and the reflectance follow from the mean electronic permittivity. The principal indices are listed lowest first, and the birefringence is their spread.", "Tensors have x along a and y in the plane of a and b, and a Born tensor is that of the atom at its site's listed position, with a row for each direction of the field. An element's sites are numbered in the structure's order.", "The structure's stability wasn't tested in HSE06.", "The values leave out spin–orbit coupling.", "The remaining notes are on the crystal's structure and ground state.", "The gap in r²SCAN is typically 20 to 30% too narrow, by our tests."], "caution": "Some of these results are doubtful; see the notes after them.", "structure": {"cell": {"a": 7.793, "b": 10.548, "c": 6.421}, "sites": [["Ba", "2a", 0, 0, 0], ["Ba", "8f", 0.2791, 0.1803, 0.4905], ["Hf", "2b", 0.5, 0, 0.0134], ["N", "4c", 0.2825, 0, 0.2024], ["N", "4e", 0.5, 0.1596, 0.8236], ["F", "4d", 0, 0.2124, 0.7636]], "relaxed_in": "r²SCAN", "starting_structure": "a calculated one from the Alexandria database"}, "values": {"electronic_permittivity": 4.88, "refractive_index": 2.21, "principal_refractive_indices": [2.183, 2.189, 2.253], "birefringence": 0.07, "reflectance_below_the_gap": 0.142, "electronic_polarisability_Å3_per_formula_unit": 35.5, "electronic_permittivity_tensor": [[4.77, 0, 0], [0, 5.08, 0], [0, 0, 4.79]], "born_charges_e": [{"site": "Ba1", "mean": 2.71, "tensor": [[4.32, 0, 0], [0, 2.08, 0], [0, 0, 1.74]]}, {"site": "Ba2", "mean": 2.51, "tensor": [[2.21, 0.19, 0.06], [0.34, 2.54, 0.23], [0.17, 0.35, 2.8]]}, {"site": "Hf", "mean": 2.7, "tensor": [[2.31, 0, 0], [0, 3.24, 0], [0, 0, 2.55]]}, {"site": "N1", "mean": -3.18, "tensor": [[-3.67, 0, -0.13], [0, -2.88, 0], [0.53, 0, -2.98]]}, {"site": "N2", "mean": -3.06, "tensor": [[-2.09, 0, 0], [0, -3.79, 0.52], [0, 0.73, -3.3]]}, {"site": "F", "mean": -1.5, "tensor": [[-1.97, 0, 0], [0, -1.07, 0.21], [0, 0.07, -1.45]]}]}, "ground_state": {"method": "r²SCAN", "program": "dft", "energy_above_hull_meV_per_atom": 36, "magnetic_order": "none"}, "notes_on_the_results": {"notes": ["Where the gap without exact exchange is narrow or closed, as it is here, HSE06's electronic permittivity can be far off."]}, "run_times": {"this_property": ["HSE06 single point (12 atoms, 36 k-points): 26 s on 16 vCPUs (Intel Xeon).", "HSE06 DFPT permittivity and Born charges with their ground state (12 atoms, 36 k-points, further k-points of its own for the field's response): 1.8 min on 32 vCPUs (Intel Xeon).", "Together these used 64 vCPU-minutes."]}}